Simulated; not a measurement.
{"formula": "AgHg2AlTe4", "space_group": "I-42m", "property": "doping limits", "method": {"name": "r²SCAN+rVV10 supercells of the charged native defects, at one k-point, corrected for their size, and set against HSE06's band edges", "program": "VASP 6.6.1, with our DFT code for the band edges and the permittivity, and pydefect 0.10.1 for the correction", "known_error": "Where two crystals' limits differed by 0.75 eV or more, the one with the lower value had reached the higher measured carrier density in 26 of 26 p-type pairs, mostly against three oxides, and 36 of 47 n-type ones, and in wide gaps the limits can be too hopeful by 0.7 eV or more."}, "notes": ["The limits are from vacancies of Ag, Hg, Al and Te; interstitial Ag, Hg, Al and Te; the antisites Te on Ag, Te on Hg, Te on Al, Ag on Te, Hg on Te, Hg on Ag, Al on Te, Al on Ag, Al on Hg, Ag on Hg, Ag on Al and Hg on Al. Net charges are in brackets, with any spin. With its electrons paired, each is taken at its usual charges, or, if it has none, at growing charges of both signs, up to one that is too great for it, and beyond 4 only as far as its ions' full charges lead. Unpaired electrons are tried where one of those states has a level for them. A listed state needn't be the defect's stable one anywhere in the gap, and at a high charge may include carriers that the host traps beside it. The supercell has 48 atoms, and its images lie 11.9 Å apart. There, at one mean-value k-point, away from Γ, VASP relaxed 74 defect structures with PBEsol, and then, with r²SCAN+rVV10, each defect's best at each charge that it held. A relaxation stops, often at its first step in the second functional, once it is predicted to gain under 4 meV more in the first or 8 meV in the second, and that gain is counted. One that runs out of steps may have up to 50 meV left. The size correction (after Kumagai and Oba) uses a static permittivity of 14.5 to 18.3 by axis.", "A limit is the Fermi level at which the first of these native defects costs nothing, and says nothing of whether a dopant dissolves or is shallow.", "The remaining notes are on the crystal's structure and ground state.", "The ground state's two gaps alone don't show whether spin–orbit coupling has inverted the bands.", "r²SCAN+rVV10 puts Cu's and Ag's filled d levels too high, so such a compound's gap is typically 0.6 to 1.1 eV too narrow, and can close.", "With spin–orbit coupling a gap in r²SCAN+rVV10 is usually too narrow, unless the bands are inverted, so it needn't be nearer the real one than the gap without."], "caution": "Some of these results are doubtful; see the notes after them.", "values": {"host_band_gap_eV": 0.97, "p_type_limit_above_valence_band_eV": 0.29, "n_type_limit_below_conduction_band_eV": 0.16, "growth_for_these_limits": "the best for each doping"}, "structure": {"cell": {"a": 6.433, "c": 12.531}, "sites": [["Ag", "2a", 0, 0, 0], ["Hg", "4d", 0, 0.5, 0.25], ["Al", "2b", 0, 0, 0.5], ["Te", "8i", 0.2401, 0.2401, 0.3834]], "relaxed_in": "r²SCAN+rVV10", "starting_structure": "a calculated one from the Alexandria database"}, "ground_state": {"method": "r²SCAN+rVV10", "program": "our DFT code", "energy_above_hull_meV_per_atom": 2, "magnetic_order": "none"}, "notes_on_the_results": {"notes": ["Aligned by the mean electrostatic potential, HSE06's valence-band top lies 0.25 eV below r²SCAN+rVV10's, and its conduction-band bottom 0.19 eV above r²SCAN+rVV10's, whose gap is 0.53 eV with the supercell's settings. These values leave out spin–orbit coupling, which narrows the ground state's gap by 0.21 eV. The chemical potentials are bounded by the crystal's competing phases, calculated in our DFT code with r²SCAN+rVV10 at 0 K. Any lower form of its own formula is ignored. These energies put the crystal 2 meV per atom above its competing phases of other formulas, which is within the functional's error, so it is taken as level with them, which narrows the chemical potentials' range or fixes them.", "p-type limit: 0.29 eV, counted from the valence-band top into the gap. With the Fermi level there, Hg on Ag (+) costs nothing. By HSE06's edges that is too near the edge to tell whether p-type doping is hindered. This is with chemical potentials, counted from the elements at 0 K, of −0.12 eV for Ag, −0.32 eV for Hg, −1.47 eV for Al and 0.00 eV for Te, in equilibrium with elemental Te, solid HgTe from the Materials Project, solid AgAlTe₂ from the Materials Project and solid Ag₂Te from the Materials Project.", "In that growth, with the Fermi level at the valence-band top, the formation energies, in the order in which the donors would pin it, are −0.29 eV for Hg on Ag (+), −0.16 eV for Al on Hg (+), 0.03 eV for Al on Ag (2+), 0.06 eV for interstitial Ag (+), 0.39 eV for interstitial Hg (2+), 1.18 eV for Te on Ag (3+), 0.92 eV for Te on Ag (2+, spin 1/2), 0.98 eV for Te on Hg (2+), 1.07 eV for Hg on Te (2+), 1.33 eV for the Te vacancy (2+), 1.62 eV for interstitial Al (2+, spin 1/2), 0.84 eV for Te on Ag (+), 0.97 eV for Te on Al (+), 1.09 eV for Te on Hg (+, spin 1/2), 1.36 eV for interstitial Hg (+, spin 1/2), 4.08 eV for Al on Te (3+), 1.66 eV for Hg on Te (+, spin 1/2), 1.94 eV for Ag on Te (+), 3.92 eV for Al on Te (2+, spin 1/2) and 3.32 eV for Al on Te (+). Where a defect costs more at a greater charge, by these energies it never takes that charge with the Fermi level in the gap. For interstitial Al (3+) there is only a rough estimate from PBEsol, by which it would pin the Fermi level later. Hg on Ag (+) has 4 Te at 2.85 Å, where Ag had 4 Te at 2.78 Å.", "n-type limit: 0.16 eV, counted from the conduction-band bottom into the gap. With the Fermi level there, the Ag vacancy (−) costs nothing. By HSE06's edges that is too near the edge to tell whether n-type doping is hindered. This is with chemical potentials, counted from the elements at 0 K, of 0.00 eV for Ag, −0.08 eV for Hg, −1.10 eV for Al and −0.24 eV for Te, in equilibrium with elemental Ag, solid HgTe from the Materials Project, solid AgAlTe₂ from the Materials Project and solid Ag₂Te from the Materials Project.", "In that growth, with the Fermi level at the conduction-band bottom, the formation energies, in the order in which the acceptors would pin it, are −0.16 eV for the Ag vacancy (−), −0.16 eV for Ag on Hg (−), −0.01 eV for Hg on Al (−), 0.06 eV for the Hg vacancy (2−), 0.24 eV for Ag on Al (2−), 0.55 eV for the Al vacancy (3−), 0.70 eV for the Al vacancy (2−, spin 1/2), 1.01 eV for the Te vacancy (2−), 0.76 eV for Ag on Al (−, spin 1/2), 2.35 eV for Ag on Te (3−), 1.69 eV for Hg on Te (2−), 1.93 eV for Ag on Te (2−, spin 1/2), 3.82 eV for Al on Te (3−), 1.43 eV for Ag on Te (−), 1.53 eV for Hg on Te (−, spin 1/2), 3.13 eV for Al on Te (2−, spin 1/2), 1.66 eV for the Te vacancy (−, spin 1/2), 2.65 eV for Al on Te (−) and 3.04 eV for interstitial Te (−, spin 1/2). Where a defect costs more at a greater charge, by these energies it never takes that charge with the Fermi level in the gap. For interstitial Te (2−) and Hg on Te (4−) there is only a rough estimate from PBEsol, by which each would pin the Fermi level later. Around the Ag vacancy (−), its 4 nearest Te (at first 2.78 Å away) move about 0.2 Å inwards.", "Te on Hg (4+), Te on Hg (3+), Te on Al (3+), Te on Al (2+), Ag on Te (3+), Ag on Te (2+), Hg on Te (4+), Hg on Te (3+), Al on Te (5+), Al on Te (4+) and the Hg vacancy (−) are left out, since each doesn't hold that charge here, and takes electrons from the valence band or from distant atoms. Whether a defect holds a charge was tested only in PBEsol or r²SCAN, so a state that is left out might be held with the Fermi level between r²SCAN's band edge and HSE06's. A hole or an electron in a wide orbital that is made of a band's own states is taken to move with that band's edge from r²SCAN to HSE06. The formation energies above include that change, which is 0.49 eV for Al on Te (3+), 0.49 eV for Al on Te (2+, spin 1/2), 0.25 eV for the Te vacancy (−, spin 1/2) and 0.25 eV for Ag on Al (−, spin 1/2)."]}, "run_times": {"this_property": ["Our DFT code, r²SCAN single point, 2 runs (8 atoms): 5 s (32 k-points) and 15 s (147 k-points) on 4 vCPUs (AMD EPYC).", "Our DFT code, r²SCAN single point with band energies, 3 runs (8 atoms): from 11 s (75 k-points, bands at 4 k-points) to 24 s (5×5×5 k-mesh, bands at 61 k-points) on 4 vCPUs (AMD EPYC), summing to 50 s.", "Our DFT code, HSE06 single point with band energies (8 atoms, 75 k-points, bands at 2 k-points): 68 s on 16 vCPUs (AMD EPYC).", "Our DFT code, HSE06 single point (8 atoms, 75 k-points): 53 s on 16 vCPUs (AMD EPYC).", "Our DFT code, r²SCAN DFPT Γ-point phonons, permittivity and Born charges with their ground state (8 atoms, 147 k-points, further k-points of its own for the field's response): 84 s on 16 vCPUs (AMD EPYC).", "pydefect, finite-size charge corrections, 116 runs: 2 to 4 s each on 4 vCPUs, summing to 4.7 min.", "Its runs, timed or not, include those on the perfect crystal, and any on an element, but not those behind its hull of competing phases."]}}